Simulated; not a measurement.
{"material": "amorphous Si₈₅P₁₅ oxide", "family": "silicate glasses and oxynitrides", "design": {"base": "Si", "second": "P", "second_percent": 15, "third": null, "third_percent": 0, "fourth": null, "fourth_percent": 0, "nitrogen": 0}, "nominal_atomic_percent": {"O": 67.48, "P": 4.88, "Si": 27.64}, "method": "One cell of this glass, which learned potentials quenched from the melt and DFT then relaxed. One cell's values scatter about the glass's. Springs kept the hot anions from pairing. So fast a quench leaves more disorder than a real glass has, and the composition may really crystallise or unmix. VASP then calculated the cells in r²SCAN+rVV10 at one k-point, without spin. A cell counts as relaxed if no force is over 0.15 eV/Å. A learned potential proposes how the ions follow a strain or a field, and directions in which it slides are pinned. That can leave one cell's modulus a fifth too high. The moduli are Voigt's averages, an upper bound. Neighbours are counted within 1.32 times the cation's usual distance to its three nearest anions, and their means are over the cations. The mean bond length averages each kind of bond's median. The formation energy is from the elements' crystals and molecules, whose runs had their own cutoff and k-meshes, with no correction. The electrons' responses are plain r²SCAN's. The spectrum is of independent electrons on a finer mesh, with the empty bands raised by HSE06's shift. Tauc's line is fitted where α is 30,000 to 200,000 per cm, and no gap is given where it ends well below the cells' lowest transitions. The index is at 633 nm, from ε∞ in a finite field, with that spectrum's dispersion.", "check_against_measurements": {"summary": "Against measurements on dense films and bulk glasses of oxides and oxynitrides, this method's mean error, and its root-mean-square error in a change, were: density 1% low and 5% (45 cases); Young's modulus 18% low and 21% (29 cases); index 1% high and 3% (34 cases); dielectric constant κ 3% low and 37% (76 cases); Tauc gap 13% low and 23% (31 cases, and 1 with no value). Over amorphous materials of all sorts, they were 1% high and 2% for 50 bond lengths, and 1% high and 13% for 53 coordination numbers. No formation energy or thermal conductivity was compared.", "properties": {"density": {"bar": "met", "least_change_taken_as_resolved": "12%"}, "Young's modulus": {"bar": "missed, with an error in a change of 21% (23% among films), against a bar of 11% and 64% for predicting no change", "least_change_taken_as_resolved": "26%"}, "refractive index": {"bar": "missed, with an error in a change of 4.1% among films, against a bar of 3.5% and 19% for predicting no change", "least_change_taken_as_resolved": "7%"}, "dielectric constant κ": {"bar": "missed, with an error in a change of 37% (45% among films), against a bar of 15% and 90% for predicting no change", "least_change_taken_as_resolved": "57%"}, "Tauc gap": {"bar": "missed, with an error in a change of 23%, against a bar of 9% and 39% for predicting no change", "least_change_taken_as_resolved": "26%"}, "mean bond length": {"bar": "missed, with an error in a change of 2.7% among films, against a bar of 2% and 22% for predicting no change", "least_change_taken_as_resolved": "4%"}, "mean coordination number": {"bar": "missed, with an error in a change of 13% (15% among films), against a bar of 10% and 69% for predicting no change", "least_change_taken_as_resolved": "17%"}}}, "atoms_in_the_cell": {"O": 69, "P": 6, "Si": 27}, "density_g_per_cm3": 2.341, "youngs_modulus_gpa": 78.473, "mean_coordination": 4.061, "mean_bond_length_angstrom": 1.601, "formation_energy_ev_per_atom": -2.838, "static_dielectric_constant": 4.214, "refractive_index": 1.488, "tauc_gap_ev": 7.67, "bulk_modulus_gpa": 39.903, "shear_modulus_gpa": 33.471, "electronic_dielectric_constant": 2.19, "hse06_gap_between_levels_at_gamma_ev": 5.7, "failures": [], "structure_from_the_learned_potential": {"cubic_cell_side_angstrom": 11.294, "positions_angstrom": {"O": [[1.364, 5.38, 4.406], [7.484, 1.875, 5.339], [11.15, 4.968, 2.102], [10.844, 8.215, 3.744], [4.652, 7.027, 1.458], [9.254, 6.615, 2.35], [3.579, 5.413, 8.331], [8.835, 7.503, 9.548], [9.867, 9.559, 8.244], [6.332, 5.736, 11.149], [5.122, 11.08, 2.305], [9.832, 1.124, 4.493], [3.577, 2.763, 7.964], [6.507, 2.388, 1.794], [9.194, 4.118, 7.315], [5.829, 3.517, 4.147], [8.524, 2.772, 2.995], [1.541, 1.257, 9.659], [0.057, 2.076, 2.505], [1.326, 10.016, 4.289], [10.206, 6.246, 0.14], [7.618, 0.21, 3.397], [3.026, 7.998, 8.076], [0.067, 8.025, 9.753], [9.219, 1.856, 0.796], [0.648, 8.344, 7.152], [2.571, 9.955, 6.339], [5.718, 0.824, 8.41], [0.109, 3.189, 8.602], [5.257, 9.546, 8.304], [7.285, 10.413, 1.086], [5.393, 10.735, 10.508], [7.844, 9.956, 9.858], [1.989, 7.641, 3.156], [2.69, 1.002, 6.529], [0.273, 4.931, 6.605], [2.106, 10.408, 10.918], [0.211, 2.854, 11.245], [7.387, 3.241, 11.062], [1.106, 1.075, 4.755], [10.216, 5.789, 4.733], [6.563, 3.912, 6.644], [2.339, 3.758, 9.97], [4.888, 1.973, 6.014], [7.289, 4.778, 8.996], [5.565, 6.966, 7.872], [8.767, 4.506, 1.227], [2.83, 3.432, 5.644], [11.098, 3.418, 4.715], [10.619, 5.656, 8.928], [3.437, 11.133, 8.966], [2.574, 7.306, 5.677], [5.028, 4.538, 1.985], [1.022, 10.362, 8.729], [2.509, 0.255, 1.866], [4.998, 3.837, 9.934], [4.264, 7.125, 10.183], [7.677, 6.229, 6.849], [6.158, 7.856, 5.635], [3.857, 5.974, 3.813], [6.346, 8.321, 11.214], [8.427, 7.699, 4.507], [4.056, 2.156, 2.692], [0.85, 9.432, 1.746], [0.079, 0.343, 0.629], [6.348, 6.497, 3.376], [7.565, 8.575, 7.544], [3.527, 0.067, 4.29], [6.52, 9.146, 3.325]], "P": [[2.069, 11.123, 9.563], [9.92, 5.462, 1.485], [0.114, 4.847, 5.068], [6.713, 7.43, 6.997], [5.126, 10.884, 8.914], [3.417, 2.349, 6.443]], "Si": [[11.209, 1.856, 4.092], [1.042, 2.816, 9.884], [9.738, 7.088, 3.821], [4.973, 5.993, 2.657], [6.684, 9.874, 10.998], [6.866, 7.819, 4.118], [10.667, 4.433, 7.899], [8.508, 8.93, 8.847], [2.204, 11.183, 5.236], [6.496, 4.327, 10.346], [4.069, 6.927, 8.613], [1.366, 10.781, 1.062], [10.257, 6.835, 9.951], [3.671, 3.954, 9.042], [3.8, 0.566, 2.803], [6.629, 10.583, 2.553], [2.47, 6.589, 4.258], [0.951, 8.883, 3.27], [10.804, 1.821, 1.01], [0.083, 9.042, 8.479], [7.679, 4.673, 7.473], [2.237, 8.463, 6.738], [8.338, 1.531, 4.001], [5.404, 7.035, 0.026], [8.047, 2.921, 1.318], [6.188, 2.796, 5.537], [5.362, 3.101, 2.649]]}}, "structure_relaxed_by_dft": {"cubic_cell_side_angstrom": 11.325, "positions_angstrom": {"O": [[1.38, 5.414, 4.432], [7.487, 1.85, 5.341], [11.174, 4.959, 2.064], [10.902, 8.222, 3.798], [4.681, 7.043, 1.465], [9.331, 6.654, 2.346], [3.591, 5.433, 8.364], [8.85, 7.517, 9.563], [9.885, 9.568, 8.253], [6.334, 5.74, 11.17], [5.144, 11.084, 2.349], [9.859, 1.153, 4.504], [3.564, 2.8, 7.96], [6.531, 2.412, 1.797], [9.224, 4.143, 7.331], [5.831, 3.496, 4.16], [8.532, 2.798, 3.019], [1.536, 1.248, 9.673], [0.079, 2.084, 2.523], [1.339, 10.062, 4.292], [10.198, 6.227, 0.115], [7.661, 0.219, 3.369], [3.045, 8.035, 8.106], [0.052, 8.049, 9.789], [9.26, 1.898, 0.822], [0.657, 8.351, 7.187], [2.546, 9.99, 6.362], [5.639, 0.919, 8.535], [0.11, 3.208, 8.631], [5.291, 9.669, 8.236], [7.285, 10.434, 1.069], [5.378, 10.706, 10.516], [7.848, 9.976, 9.864], [2.012, 7.677, 3.182], [2.708, 1.01, 6.553], [0.279, 4.937, 6.617], [2.07, 10.434, 10.95], [0.228, 2.847, 11.275], [7.415, 3.27, 11.1], [1.091, 1.075, 4.803], [10.264, 5.781, 4.729], [6.604, 3.914, 6.641], [2.352, 3.748, 9.993], [4.908, 1.976, 6.06], [7.301, 4.791, 9.011], [5.564, 7.017, 7.882], [8.761, 4.546, 1.275], [2.855, 3.416, 5.624], [11.162, 3.439, 4.714], [10.656, 5.687, 8.933], [3.411, 11.116, 9.008], [2.595, 7.336, 5.708], [5.029, 4.55, 2.012], [1.002, 10.384, 8.759], [2.529, 0.221, 1.869], [5.015, 3.839, 9.944], [4.285, 7.155, 10.209], [7.676, 6.243, 6.875], [6.189, 7.87, 5.641], [3.884, 6.014, 3.838], [6.382, 8.324, 11.231], [8.466, 7.68, 4.524], [4.079, 2.138, 2.67], [0.837, 9.454, 1.766], [0.079, 0.35, 0.659], [6.377, 6.509, 3.382], [7.573, 8.584, 7.563], [3.528, 0.088, 4.306], [6.593, 9.163, 3.331]], "P": [[2.046, 11.141, 9.592], [9.941, 5.48, 1.478], [0.135, 4.861, 5.082], [6.723, 7.449, 7.012], [5.106, 10.95, 8.937], [3.432, 2.353, 6.456]], "Si": [[11.25, 1.868, 4.111], [1.048, 2.811, 9.906], [9.79, 7.098, 3.837], [4.991, 6.012, 2.672], [6.693, 9.885, 11.008], [6.91, 7.828, 4.128], [10.702, 4.453, 7.918], [8.522, 8.945, 8.858], [2.209, 11.223, 5.26], [6.513, 4.335, 10.364], [4.077, 6.95, 8.64], [1.36, 10.801, 1.077], [10.274, 6.851, 9.972], [3.68, 3.965, 9.064], [3.814, 0.551, 2.809], [6.665, 10.601, 2.553], [2.492, 6.621, 4.285], [0.961, 8.912, 3.293], [10.847, 1.838, 1.026], [0.07, 9.058, 8.504], [7.701, 4.686, 7.489], [2.244, 8.491, 6.771], [8.361, 1.538, 4.005], [5.424, 7.051, 0.024], [8.073, 2.953, 1.332], [6.203, 2.788, 5.554], [5.371, 3.103, 2.653]]}}, "run_times": ["melt and quench on the learned potential PET-MAD-S 1.6 (with VASP's single points, to correct its pressure), 2 runs (98 atoms): 5,123 to 5,296 s each on 4 vCPUs (AMD EPYC).", "r²SCAN+rVV10 relaxation in VASP, 6 runs (98 to 102 atoms): 231 to 1,006 s each on 16 vCPUs (AMD EPYC, Intel Xeon).", "r²SCAN response to a field in VASP, 4 runs (98 to 102 atoms): 665 to 1,546 s each on 16 vCPUs (AMD EPYC, Intel Xeon).", "r²SCAN response to a field in VASP (again, by damped steps, as the Born charges had missed their sum rule), 2 runs (98 to 102 atoms): 1,224 to 2,846 s each on 16 vCPUs (AMD EPYC, Intel Xeon).", "r²SCAN+rVV10 force constants in VASP, 4 runs (98 to 102 atoms): 403 to 858 s each on 16 vCPUs (AMD EPYC, Intel Xeon).", "r²SCAN+rVV10 elastic constants in VASP, 6 runs (98 to 102 atoms): 728 to 1,436 s each on 16 vCPUs (AMD EPYC, Intel Xeon).", "HSE06 levels in VASP, 4 runs (98 to 102 atoms): 125 to 171 s each on 16 vCPUs (AMD EPYC, Intel Xeon).", "r²SCAN optical spectrum in VASP, 4 runs (98 to 102 atoms): 381 to 840 s each on 16 vCPUs (AMD EPYC).", "melt and quench on the learned potential PET-MAD-S 1.6, 4 runs (98 to 102 atoms): 2,750 to 7,714 s each on 4 vCPUs (AMD EPYC, Intel Xeon)."]}